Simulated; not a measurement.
{"formula": "LiPt2CdGa2", "space_group": "P-3m1", "property": "plasma frequency and Fermi velocity", "method": {"name": "r²SCAN", "program": "The DFT code and BoltzTraP2 26.3.1", "known_error": "In our tests on 28 metals, its plasma frequencies missed the measured ones by 13% in the median and were mostly too high, most of all in the magnets Fe and FeSn, at 1.7 and 2.6 times the measured."}, "notes": ["BoltzTraP2 interpolated the bands from 231 irreducible k-points. The sums over the Fermi surface are at 300 K, without spin–orbit coupling. The plasma frequency is Drude's, unscreened. All electrons are taken to have one mean free path λ, which isn't calculated. Correlations that make electrons heavier are left out."], "structure": {"cell": {"a": 4.352, "c": 5.745}, "sites": [["Li", "1a", 0, 0, 0], ["Pt", "2d", "1/3", "2/3", 0.2587], ["Cd", "1b", 0, 0, 0.5], ["Ga", "2d", "1/3", "2/3", 0.8084]], "relaxed_in": "r²SCAN", "starting_structure": "a calculated one from the Alexandria database"}, "values": {"plasma_frequency_eV": 7.35, "rms_fermi_velocity_1e5_m_per_s": 10.8, "resistivity_times_mean_free_path_1e-16_ohm_m2": 10.1, "lowest_plasma_frequency_eV": 6.48, "highest_plasma_frequency_eV": 7.75, "resistivity_times_mean_free_path_along_best_axis_1e-16_ohm_m2": 9.24, "resistivity_times_mean_free_path_along_worst_axis_1e-16_ohm_m2": 12.5}, "ground_state": {"method": "r²SCAN", "program": "dft", "energy_above_hull_meV_per_atom": 10, "magnetic_order": "none"}, "notes_on_the_results": {"notes": ["The plasma frequency is 7.75 eV in the ab plane and 6.48 along c, with a root mean square of 7.35. On their own k-mesh, these sums have 0.28 states per eV and atom at the Fermi level.", "The resistivity times λ is 9.24 × 10⁻¹⁶ Ω m² in the ab plane and 12.5 along c, with a harmonic mean of 10.1."]}, "run_times": {"this_property": ["r²SCAN single point with band energies, 3 runs (6 atoms, 486 k-points): from 6 s (bands at 98 k-points) to 10 s (bands at 320 k-points) on 4 vCPUs (AMD EPYC), summing to 23 s.", "BoltzTraP2, band interpolation and Boltzmann transport, 2 runs (6 atoms, 4 bands): 8 s (98 irreducible k-points) and 8 s (231 irreducible k-points) on 4 vCPUs (Intel Xeon).", "Together these used 2.6 vCPU-minutes."]}}